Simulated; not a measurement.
{"material": "amorphous Ta₀.₉Hf₀.₁O₂.₄₅ on GaN", "family": "amorphous insulators on GaN and silicon carbide", "design": {"channel": "GaN", "host": "Ta", "guest": "Hf", "share": 0.1, "nitrogen": 0}, "what": "one cell of amorphous Ta₀.₉Hf₀.₁O₂.₄₅", "formula": "Hf3Ta26O71", "method": "Quenched from the melt with the learned potential PET-MAD, which also gave the vibrations, and relaxed with its cell in r²SCAN (our DFT code). The gap with vibrations is from one snapshot, so its difference from the gap at rest is noisy. A gap is at Γ. It passes over one filled level for every 20 anions, and up to as many empty ones that are spread over fewer than ten atoms. The optical permittivity is from r²SCAN in VASP.", "check_against_measurements": {"summary": "Barriers for holes were compared with 18 photoemission values from three groups, mostly of simple oxides on GaN. A change of insulator within one group's values was 0.63 eV off, against 1.03 eV for predicting no change, but among the metal oxides alone it was hardly better than predicting no change. Barriers for electrons failed the same check (1.6 eV off, no better than no change), and oxynitrides, the interface's own dipole and the other properties are unchecked.", "properties": {"barrier for holes": {"bar": "missed, with an error in a change of 0.63 eV, where 0.5 was allowed and predicting no change gives 1.03", "least_change_taken_as_resolved": "0.65 eV"}}, "failed": {"barrier for electrons": "an error in a change of 1.63 eV, against a bar of 0.50 and 1.60 for predicting no change"}}, "known_limit": "Against 12 measured cases on GaN and SiC, ten of this method's conduction edges were within about 0.8 eV, as often high as low. MgO's was about 3 eV too low, and that of an oxide of Al and Ti 1.5 eV too high. So a change in the barrier for electrons between insulators was no better than predicting none.", "caveats": ["By our own rule, a cell is partly crystallised if its cations' strongest Bragg peak is over half a perfect crystal's. Glassy ones have 0.15 to 0.4 of it, and some lie between.", "The hybrid's gaps of these glasses can miss those of real films by about 2 eV either way. Silica's is 9.9 eV against a measured 8.9 (Afanas'ev and Stesmans, 2000), and MgO's barriers on GaN are 2.3 eV for holes and 0.1 for electrons, against a measured 1.2 and 2.8 (Supardan and colleagues, 2019)."], "quench_ps": 13.8, "partly_crystallised": false, "density_g_cm3": 7.237, "optical_permittivity_zz": 4.008, "gap_ev": {"r2scan": 4.056, "hse06": 5.146, "dielectric_dependent_pbe0": 5.91, "dielectric_dependent_pbe0_with_vibrations": 5.318}, "cations": {"Hf": {"anions_around": 6.0, "median_bond_angstrom": 2.066}, "Ta": {"anions_around": 5.692, "median_bond_angstrom": 1.955}}, "largest_force_left_ev_angstrom": 0.039, "structure_from_learned_potential": {"lattice_angstrom": [[11.393, 0.0, 0.0], [0.0, 11.393, 0.0], [0.0, 0.0, 11.393]], "sites_fractional": [["O", 0.5627, 0.1373, 0.6544], ["Ta", 0.7707, 0.4069, 0.5721], ["O", 0.4809, 0.6005, 0.7301], ["O", 0.6328, 0.1083, 0.1775], ["Ta", 0.3418, 0.8943, 0.4831], ["O", 0.6569, 0.8137, 0.0448], ["O", 0.899, 0.3469, 0.4605], ["Ta", 0.4805, 0.3102, 0.4176], ["O", 0.8036, 0.0232, 0.6147], ["O", 0.988, 0.2069, 0.7231], ["Ta", 0.9921, 0.2628, 0.8759], ["O", 0.8471, 0.7728, 0.6798], ["O", 0.0572, 0.6263, 0.5041], ["O", 0.0458, 0.695, 0.7081], ["O", 0.2049, 0.114, 0.6563], ["Ta", 0.8707, 0.891, 0.2119], ["Ta", 0.6956, 0.4123, 0.1438], ["Ta", 0.2593, 0.1156, 0.015], ["O", 0.9734, 0.8325, 0.0951], ["Ta", 0.7365, 0.8762, 0.5833], ["O", 0.3568, 0.515, 0.9057], ["O", 0.4885, 0.6626, 0.0151], ["O", 0.3911, 0.2545, 0.5389], ["Hf", 0.3833, 0.1418, 0.6814], ["O", 0.39, 0.2192, 0.039], ["O", 0.8428, 0.7234, 0.2479], ["O", 0.0343, 0.1828, 0.2776], ["O", 0.6388, 0.8611, 0.7122], ["O", 0.6545, 0.455, 0.8441], ["O", 0.2518, 0.5263, 0.6578], ["O", 0.125, 0.1825, 0.9504], ["O", 0.0185, 0.9365, 0.7029], ["Ta", 0.6817, 0.1425, 0.5443], ["O", 0.7246, 0.5154, 0.2752], ["O", 0.1642, 0.8971, 0.2194], ["O", 0.6255, 0.7044, 0.4999], ["O", 0.1471, 0.6599, 0.1129], ["O", 0.8263, 0.8829, 0.8749], ["O", 0.8585, 0.5179, 0.6858], ["O", 0.8795, 0.1724, 0.9485], ["Ta", 0.1378, 0.8182, 0.0756], ["Ta", 0.6602, 0.8647, 0.8871], ["Hf", 0.1962, 0.6922, 0.6056], ["O", 0.7727, 0.2579, 0.6429], ["O", 0.69, 0.2823, 0.0307], ["O", 0.211, 0.112, 0.1699], ["O", 0.6526, 0.0307, 0.9302], ["O", 0.6507, 0.3129, 0.4762], ["Ta", 0.7309, 0.1233, 0.0414], ["Ta", 0.5401, 0.5643, 0.8816], ["O", 0.7118, 0.9068, 0.2802], ["O", 0.2639, 0.8067, 0.7292], ["O", 0.8429, 0.031, 0.1251], ["O", 0.126, 0.3872, 0.8461], ["O", 0.7915, 0.1314, 0.3962], ["O", 0.6704, 0.6727, 0.864], ["O", 0.5365, 0.4466, 0.0553], ["Ta", 0.5218, 0.7738, 0.1482], ["Ta", 0.1283, 0.0386, 0.3089], ["O", 0.463, 0.8951, 0.3732], ["O", 0.3542, 0.2979, 0.7697], ["O", 0.089, 0.8599, 0.9099], ["Hf", 0.3113, 0.6113, 0.0677], ["O", 0.5679, 0.3501, 0.2466], ["O", 0.4661, 0.4802, 0.4562], ["O", 0.2636, 0.0254, 0.4006], ["O", 0.596, 0.6992, 0.2704], ["Ta", 0.0523, 0.0792, 0.6324], ["O", 0.9133, 0.6629, 0.8896], ["O", 0.1894, 0.8285, 0.4956], ["O", 0.6428, 0.9708, 0.4804], ["O", 0.3714, 0.2863, 0.2931], ["O", 0.4955, 0.9349, 0.1679], ["O", 0.9028, 0.4021, 0.8895], ["Ta", 0.9171, 0.6503, 0.579], ["O", 0.8189, 0.5547, 0.4712], ["O", 0.3312, 0.0569, 0.8494], ["Ta", 0.8082, 0.5382, 0.8784], ["O", 0.8354, 0.7719, 0.472], ["Ta", 0.2692, 0.4325, 0.7898], ["O", 0.2604, 0.948, 0.02], ["O", 0.3048, 0.4476, 0.1361], ["O", 0.38, 0.716, 0.5357], ["O", 0.4806, 0.8574, 0.8744], ["O", 0.5485, 0.1437, 0.4021], ["Ta", 0.7389, 0.6605, 0.3538], ["Ta", 0.4268, 0.3437, 0.1428], ["Ta", 0.5808, 0.0035, 0.3041], ["Ta", 0.5093, 0.6033, 0.5609], ["O", 0.7675, 0.524, 0.0399], ["Ta", 0.3222, 0.8798, 0.8605], ["O", 0.9764, 0.9478, 0.316], ["O", 0.6363, 0.4937, 0.6066], ["O", 0.0475, 0.0827, 0.4727], ["O", 0.3929, 0.9763, 0.6111], ["O", 0.8221, 0.3128, 0.209], ["Ta", 0.9662, 0.8109, 0.814], ["O", 0.2736, 0.7494, 0.9592], ["Ta", 0.8935, 0.2408, 0.3376], ["O", 0.3699, 0.7174, 0.1899]]}, "structure_after_r2scan": {"lattice_angstrom": [[11.33, -0.281, 0.218], [-0.281, 11.355, -0.085], [0.218, -0.085, 11.385]], "sites_fractional": [["O", 0.559, 0.1382, 0.6538], ["Ta", 0.7632, 0.412, 0.5708], ["O", 0.4618, 0.5698, 0.7479], ["O", 0.6496, 0.1167, 0.1806], ["Ta", 0.3456, 0.8903, 0.4653], ["O", 0.6458, 0.8231, 0.0551], ["O", 0.8962, 0.355, 0.4545], ["Ta", 0.4778, 0.3034, 0.4163], ["O", 0.8174, 0.035, 0.6071], ["O", 0.991, 0.2228, 0.7139], ["Ta", 0.0074, 0.2722, 0.867], ["O", 0.8558, 0.7878, 0.6775], ["O", 0.0548, 0.6204, 0.5026], ["O", 0.0435, 0.7038, 0.7028], ["O", 0.1991, 0.122, 0.6587], ["Ta", 0.8652, 0.8904, 0.1967], ["Ta", 0.7036, 0.4104, 0.1434], ["Ta", 0.2561, 0.1138, 0.006], ["O", 0.9694, 0.8275, 0.0783], ["Ta", 0.7437, 0.884, 0.5832], ["O", 0.3552, 0.5065, 0.9317], ["O", 0.4838, 0.6637, 0.0388], ["O", 0.3834, 0.2482, 0.5375], ["Hf", 0.3777, 0.1397, 0.6805], ["O", 0.382, 0.2267, 0.035], ["O", 0.8368, 0.7247, 0.2461], ["O", 0.0391, 0.1884, 0.2966], ["O", 0.6472, 0.8676, 0.7158], ["O", 0.6548, 0.4585, 0.8494], ["O", 0.2548, 0.5218, 0.6515], ["O", 0.1283, 0.1776, 0.9362], ["O", 0.0202, 0.9498, 0.7165], ["Ta", 0.682, 0.1455, 0.5441], ["O", 0.7284, 0.5088, 0.2811], ["O", 0.1539, 0.8913, 0.2174], ["O", 0.6203, 0.6932, 0.5068], ["O", 0.1353, 0.6545, 0.1182], ["O", 0.8246, 0.8815, 0.8816], ["O", 0.8528, 0.5255, 0.687], ["O", 0.8872, 0.1822, 0.9437], ["Ta", 0.1348, 0.8115, 0.0729], ["Ta", 0.6547, 0.8616, 0.8945], ["Hf", 0.1979, 0.6831, 0.6021], ["O", 0.7717, 0.263, 0.6412], ["O", 0.6908, 0.2837, 0.0256], ["O", 0.1969, 0.1132, 0.1613], ["O", 0.6537, 0.0337, 0.9285], ["O", 0.6483, 0.3132, 0.476], ["Ta", 0.74, 0.128, 0.0318], ["Ta", 0.5365, 0.5601, 0.9044], ["O", 0.7083, 0.9052, 0.2744], ["O", 0.2701, 0.7938, 0.7286], ["O", 0.8438, 0.0272, 0.1089], ["O", 0.1453, 0.3923, 0.8476], ["O", 0.7858, 0.1383, 0.3869], ["O", 0.6573, 0.6791, 0.8705], ["O", 0.5424, 0.4487, 0.0571], ["Ta", 0.5131, 0.7836, 0.1748], ["Ta", 0.1288, 0.0364, 0.3048], ["O", 0.4787, 0.8707, 0.3603], ["O", 0.365, 0.3035, 0.7658], ["O", 0.1057, 0.8556, 0.9007], ["Hf", 0.3034, 0.6108, 0.0849], ["O", 0.5667, 0.3484, 0.244], ["O", 0.4646, 0.4724, 0.4599], ["O", 0.275, 0.013, 0.3778], ["O", 0.5918, 0.6853, 0.2728], ["Ta", 0.0459, 0.083, 0.6303], ["O", 0.9101, 0.666, 0.8867], ["O", 0.1965, 0.8162, 0.489], ["O", 0.6455, 0.9727, 0.4857], ["O", 0.3697, 0.2728, 0.2937], ["O", 0.494, 0.9517, 0.1717], ["O", 0.9153, 0.4089, 0.8846], ["Ta", 0.9161, 0.6579, 0.578], ["O", 0.8129, 0.5581, 0.4753], ["O", 0.3291, 0.0508, 0.8437], ["Ta", 0.8122, 0.5301, 0.8755], ["O", 0.8325, 0.774, 0.4714], ["Ta", 0.2929, 0.4426, 0.7873], ["O", 0.2628, 0.9463, 0.0232], ["O", 0.3125, 0.455, 0.1656], ["O", 0.3825, 0.7073, 0.5369], ["O", 0.4775, 0.8551, 0.8756], ["O", 0.5442, 0.1396, 0.4072], ["Ta", 0.732, 0.6575, 0.3559], ["Ta", 0.4244, 0.3456, 0.1472], ["Ta", 0.5892, 0.0123, 0.3], ["Ta", 0.4995, 0.5926, 0.5718], ["O", 0.7728, 0.5269, 0.0405], ["Ta", 0.3175, 0.8716, 0.8619], ["O", 0.9654, 0.9569, 0.3009], ["O", 0.6277, 0.4894, 0.6153], ["O", 0.0623, 0.0576, 0.4718], ["O", 0.385, 0.9791, 0.5938], ["O", 0.8337, 0.3169, 0.1946], ["Ta", 0.966, 0.8153, 0.8189], ["O", 0.2736, 0.7406, 0.9653], ["Ta", 0.8943, 0.2506, 0.3301], ["O", 0.354, 0.7304, 0.2037]]}, "run_times": ["r²SCAN and HSE06 on the channel's crystal in our DFT code (4 atoms): 11 s on 16 vCPUs (Intel Xeon).", "melt, quench and vibrations of the glass with PET-MAD, 6 runs (100 atoms): 1,590 to 1,985 s each on 4 vCPUs (AMD EPYC).", "r²SCAN relaxation of the glass in our DFT code, 6 runs (100 atoms): 165 to 435 s each on 16 vCPUs (AMD EPYC, Intel Xeon).", "levels of the glass in our DFT code, once with HSE06 and twice with dielectric-dependent PBE0, 6 runs (100 atoms): 236 to 501 s each on 16 vCPUs (AMD EPYC).", "melt and quench of the insulator on the channel with PET-MAD, 10 runs (277 atoms): 744 to 1,832 s each on 16 vCPUs (AMD EPYC, Intel Xeon).", "r²SCAN relaxation of the stack in our DFT code, 10 runs (367 atoms): 449 to 983 s each on 16 vCPUs (AMD EPYC, Intel Xeon)."]}